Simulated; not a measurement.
{"formula": "MgZr(BO3)2", "space_group": "R-3", "property": "phonon spectrum", "method": {"name": "harmonic phonons by finite displacements in r²SCAN", "program": "The DFT code for the forces and phonopy 4.13 for the interpolation, with our own scripts for the force constants and sums", "known_error": "In our tests of r²SCAN on insulators without moments, the highest optical frequency at Γ, without any longitudinal shift, was typically 1.3% from the measured one (91 crystals) and the entropy at 298 K 1.2% (62), with nine in ten within about 6 and 4%, but one soft polar mode was 30% too low."}, "notes": ["The force constants are from frozen waves at 8 distinct wavevectors, on a superlattice that is at least 14 Å across.", "The LO–TO splitting is from Born charges and ε∞ found by perturbation theory with r²SCAN.", "The optical frequencies at Γ are without the shift of the longitudinal modes.", "The sums over the modes are given whether or not the crystal survives to each temperature, and leave out anharmonicity and thermal expansion.", "An instability between the calculated wavevectors could be missed, as could a weak one to a uniform strain.", "The Debye temperature is that of a Debye spectrum with the same mean frequency, and can lie far from the usual one, which rests on the sound waves.", "The dispersion's lines are in the reciprocal axes of the conventional cell, and run from Γ up to the wave that doubles the primitive cell. A point with * is interpolated, which is least sure for the lowest branches, and can make a real mode imaginary. At ζ = 0 the longitudinal modes have their shift for that direction.", "Wavevectors q are in the reciprocal axes of the conventional cell.", "The remaining notes are on the crystal's structure and ground state.", "The gap in r²SCAN is typically 20 to 30% too narrow, by our tests."], "values": {"has_imaginary_modes": false, "highest_frequency_cm-1": 1396, "optical_frequencies_at_gamma_cm-1": [174, 174, 231, 239, 239, 287, 287, 323, 326, 341, 341, 398, 398, 406, 481, 636, 636, 644, 644, 704, 742, 937, 945, 1215, 1215, 1236, 1236], "highest_longitudinal_frequency_at_gamma_cm-1": 1396, "frequencies_at_zone_boundary_cm-1": {"q = (0, 0, 3/2)": [104, 104, 180, 180, 180, 208, 208, 264, 287, 301, 301, 350, 350, 356, 388, 388, 472, 476, 631, 631, 649, 649, 772, 775, 939, 952, 1220, 1220, 1232, 1232], "q = (0, 1/2, 1)": [112, 128, 145, 199, 214, 240, 242, 266, 286, 293, 319, 333, 359, 372, 388, 399, 427, 428, 602, 624, 640, 676, 720, 727, 945, 947, 1239, 1248, 1260, 1353], "q = (1/2, 0, 1/2)": [126, 139, 165, 183, 206, 239, 265, 272, 291, 292, 300, 321, 356, 364, 388, 390, 401, 448, 606, 619, 640, 680, 718, 728, 940, 948, 1236, 1250, 1283, 1354]}, "dispersion_cm-1": {"(ζ, 0, 0)": {"ζ = 0": [0, 0, 0, 174, 206, 231, 239, 239, 287, 288, 323, 326, 341, 398, 398, 406, 470, 481, 636, 644, 644, 669, 704, 742, 937, 945, 1215, 1236, 1236, 1396], "ζ = 3/4": [99, 113, 147, 183, 226, 239, 241, 257, 278, 286, 318, 329, 356, 377, 385, 402, 432, 452, 621, 630, 645, 658, 739, 744, 941, 945, 1230, 1238, 1263, 1306], "ζ = 3/2": [112, 128, 145, 199, 214, 240, 242, 266, 286, 293, 319, 333, 359, 372, 388, 399, 427, 428, 602, 624, 640, 676, 720, 727, 945, 947, 1239, 1248, 1260, 1353]}, "(ζ, ζ, 0)": {"ζ = 0": [0, 0, 0, 174, 206, 231, 239, 239, 287, 288, 323, 326, 341, 398, 398, 406, 470, 481, 636, 644, 644, 669, 704, 742, 937, 945, 1215, 1236, 1236, 1396], "ζ = 1/3*": [134, 144, 147, 193, 213, 235, 260, 268, 291, 303, 309, 318, 353, 381, 383, 389, 402, 429, 615, 621, 635, 669, 722, 723, 944, 945, 1245, 1248, 1285, 1348], "ζ = 1/2": [112, 128, 145, 199, 214, 240, 242, 266, 286, 293, 319, 333, 359, 372, 388, 399, 427, 428, 602, 624, 640, 676, 720, 727, 945, 947, 1239, 1248, 1260, 1353]}, "(0, 0, ζ)": {"ζ = 0": [0, 0, 0, 174, 174, 239, 239, 271, 287, 287, 323, 341, 341, 363, 398, 398, 477, 481, 636, 636, 644, 644, 742, 798, 945, 946, 1215, 1215, 1236, 1236], "ζ = 3/4*": [67, 67, 115, 178, 178, 225, 225, 273, 294, 294, 306, 346, 346, 359, 393, 393, 473, 479, 635, 635, 646, 646, 751, 792, 940, 950, 1217, 1217, 1235, 1235], "ζ = 3/2": [104, 104, 180, 180, 180, 208, 208, 264, 287, 301, 301, 350, 350, 356, 388, 388, 472, 476, 631, 631, 649, 649, 772, 775, 939, 952, 1220, 1220, 1232, 1232]}}, "density_of_states": {"bin_width_cm-1": 100, "percent_of_modes": [1, 12, 19, 21, 7, 0, 13, 7, 0, 7, 0, 0, 10, 3]}, "mean_frequency_cm-1": 537, "mean_frequency_by_element_cm-1": {"Mg": 297, "Zr": 208, "B": 895, "O": 512}, "debye_temperature_of_the_mean_frequency_K": 1030, "widest_gap_cm-1": 263, "branch_groups": [{"branches": 18, "range_cm-1": [0, 481], "kinetic_energy_percent": {"O": 60, "Mg": 16, "Zr": 16}}, {"branches": 4, "range_cm-1": [602, 680], "kinetic_energy_percent": {"O": 91}}, {"branches": 2, "range_cm-1": [704, 798], "kinetic_energy_percent": {"B": 68, "O": 31}}, {"branches": 2, "range_cm-1": [937, 952], "kinetic_energy_percent": {"O": 99}}, {"branches": 4, "range_cm-1": [1215, 1396], "kinetic_energy_percent": {"B": 74, "O": 26}}], "zero_point_energy_meV_per_atom": 99.8, "vibrational_free_energy_meV_per_atom": {"50 K": 100, "100 K": 99, "200 K": 94, "298 K": 82, "600 K": 18, "1000 K": -117}, "vibrational_entropy_J_per_K_mol_atoms": {"50 K": 0.4, "100 K": 2.5, "200 K": 8.2, "298 K": 13.6, "600 K": 26.6, "1000 K": 38.0}, "isochoric_heat_capacity_J_per_K_mol_atoms": {"50 K": 1.3, "100 K": 5.1, "200 K": 11.6, "298 K": 15.5, "600 K": 21.1, "1000 K": 23.3}, "isochoric_specific_heat_at_298_K_J_per_g_K": 0.667, "mean_on_site_force_constant_N_per_m": {"Mg": 138, "Zr": 337, "B": 613, "O": 331}, "rms_displacement_along_one_axis_at_298_K_Å": {"Mg": 0.074, "Zr": 0.064, "B": 0.069, "O": 0.076}, "rms_displacement_along_one_axis_at_0_K_Å": {"Mg": 0.051, "Zr": 0.034, "B": 0.051, "O": 0.054}, "rms_displacement_by_axis_at_298_K_Å": {"Mg": {"c": 0.076, "perpendicular to c": 0.073}, "Zr": {"c": 0.063, "perpendicular to c": 0.065}, "B": {"c": 0.075, "perpendicular to c": 0.065}, "O": {"c": 0.086, "perpendicular to c": 0.07}}}, "structure": {"cell": {"a": 4.753, "c": 15.169}, "sites": [["Mg", "3a", 0, 0, 0], ["Zr", "3b", 0, 0, 0.5], ["B", "6c", 0, 0, 0.2515], ["O", "18f", 0.0021, 0.2908, 0.2502]], "relaxed_in": "r²SCAN", "starting_structure": "a calculated one, made by putting other elements into a structure from the Materials Project or the Crystallography Open Database and relaxing it with the learned potential PET-OMat"}, "ground_state": {"method": "r²SCAN", "program": "dft", "energy_above_hull_meV_per_atom": 16, "magnetic_order": "none"}, "notes_on_the_results": {"notes": ["The zone's boundary is listed only where a wave doubles the cell. The softest mode there has 64% of its kinetic energy on Zr and 29% on O, and moves the atoms mostly perpendicular to c. Zr moves furthest."]}, "run_times": {"this_property": ["r²SCAN single point, 51 runs: from 7 s (10 atoms, 128 k-points) to 22 s (20 atoms, 64 k-points) on 4 vCPUs (AMD EPYC), summing to 15 min.", "r²SCAN single point, 60 runs (40 atoms, 32 k-points): 10 to 20 s each on 16 vCPUs, summing to 15 min.", "r²SCAN DFPT permittivity and Born charges with their ground state (10 atoms, 100 k-points, further k-points of its own for the field's response): 7 s on 16 vCPUs (AMD EPYC).", "phonopy, phonon spectrum and thermal properties from given force constants (10 atoms): 5 s on 4 vCPUs (Intel Xeon).", "phonopy, phonon density of states from given force constants (10 atoms): 3 s on 4 vCPUs (Intel Xeon).", "phonopy, phonon dispersion from given force constants (10 atoms): 2 s on 4 vCPUs (Intel Xeon).", "Together these used 5.0 vCPU-hours."]}}